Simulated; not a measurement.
{"formula": "AgSe3", "space_group": "I4/mmm", "property": "electric field gradients and quadrupole couplings", "method": {"name": "r²SCAN", "program": "dft", "known_error": "In our tests on 74 crystals, 83 quadrupole couplings of various elements lay typically 10% from the measured ones, and within 25% four times in five, though small ones can be far off."}, "notes": ["The gradients are for atoms at rest. Vzz is the tensor's principal value of largest size. A site's number counts its element's sites in the structure's order."], "caution": "Some of these results are doubtful; see the notes after them.", "values": {"sites": {"Ag": {"Vzz_1e21_V_per_m2": 4.52, "asymmetry": 0.0, "Vzz_axis": "along c (towards a neighbouring Se)"}, "Se1": {"Vzz_1e21_V_per_m2": 49.0, "asymmetry": 0.0}, "Se2": {"Vzz_1e21_V_per_m2": -13.3, "asymmetry": 0.0}}}, "structure": {"cell": {"a": 3.958, "c": 11.001}, "sites": [["Ag", "2a", 0, 0, 0], ["Se", "2b", 0, 0, 0.5], ["Se", "4e", 0, 0, 0.2559]], "relaxed_in": "r²SCAN", "starting_structure": "a calculated one from the Alexandria database"}, "ground_state": {"method": "r²SCAN", "program": "dft", "energy_above_hull_meV_per_atom": 118, "magnetic_order": "none"}, "notes_on_the_results": {"notes": ["By Löwdin's projections, Ag's d orbitals hold 9.84 electrons, and dxy + dx²−y² − (dxz + dyz)/2 − dz² is +0.01, with z along the axis of Vzz. These counts move charge from anions to cations, so they compare only between sites with like neighbours, and to about 0.03 electron. A positive imbalance makes Vzz more positive, but uneven p orbitals, which aren't counted, often outweigh it.", "At Se1 and Se2, a coarser mesh of k-points may change the gradient by up to a quarter, or by 0.04 × 10²¹ V/m² where it is small.", "The remaining notes are on the crystal's structure and ground state.", "Another structure of this formula, one built by analogy in space group Im-3m, lies 8 meV per atom below the crystal."]}, "run_times": {"this_property": ["r²SCAN single point with electric field gradients (4 atoms, 11,979 k-points): 8 s on 16 vCPUs (AMD EPYC).", "r²SCAN single point with electric field gradients (4 atoms, 4,608 k-points): 30 s on 4 vCPUs (Intel Xeon).", "r²SCAN single point (4 atoms, 2,304 k-points): 31 s on 4 vCPUs (Intel Xeon).", "Together these used 6.2 vCPU-minutes."]}}